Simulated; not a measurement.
{"formula": "NiScAlO4", "space_group": "Imma", "property": "band gap", "method": {"name": "HSE06, without phonons or spin–orbit coupling", "program": "dft", "known_error": "In our tests on 44 magnetic insulators of 3d metals, HSE06 missed the measured gap, mostly an edge of absorption, by 0.7 eV on average, and was usually too wide."}, "notes": ["Whether the gap is direct is judged in the zone of the magnetic cell, which is twice as large as the crystal's primitive cell and folds its bands.", "Excitations within a partly filled d shell can absorb light far below this gap.", "The remaining notes are on the crystal's structure and ground state.", "r²SCAN+U can choose the wrong magnetic order, or give one to a crystal that really has none."], "structure": {"cell": {"a": 5.846, "b": 6.02, "c": 8.288}, "sites": [["Ni", "4c", 0.25, 0.25, 0.25], ["Sc", "4a", 0, 0, 0], ["Al", "4e", 0, 0.25, 0.626], ["O", "8h", 0, 0.0015, 0.7474], ["O", "8i", 0.2487, 0.25, 0.999]], "relaxed_in": "r²SCAN+U (U = 2.4 eV on Ni)", "starting_structure": "a calculated one from the Alexandria database"}, "values": {"band_gap_eV": 4.9, "gap_type": "direct", "least_direct_gap_eV": 4.9, "sizes_of_the_largest_moments_within_atomic_spheres_μB": {"Ni": 1.71}}, "ground_state": {"method": "r²SCAN+U", "program": "dft", "energy_above_hull_meV_per_atom": 55, "band_gap_eV": 3.65, "magnetic_order": "antiferromagnetic"}, "run_times": {"this_property": ["HSE06 single point with band energies (28 atoms, 24 k-points, bands at 5 k-points, spin-polarised): 52 s on 16 vCPUs (AMD EPYC)."]}}